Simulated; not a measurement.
{"film": "amorphous InGaZnO₄", "gas": "HCl", "bond": "Ga–O", "reaction": "Ga–O + HCl → Ga–Cl + H–O", "method": "Plane-wave PAW DFT in VASP 6.6.1, at Γ, in fixed periodic cells with one molecule and no spin. The learned potential PET-MAD, with D3(BJ), proposed paths from each bond's roomiest sides, chose the bonds that DFT repeats, and chose the optimiser's steps. r²SCAN+rVV10 converged every minimum and saddle on its own forces at 400 eV, and relaxed down both sides of each saddle. Vibrations, and the energies that an outcome or a doubt quotes, are also at those settings. The other energies are single points at those structures, at 600 eV and with harder PAW datasets for most non-metals, in r²SCAN+rVV10, r²SCAN, rev-vdW-DF2 and PBE0-D3(BJ), of which the last three may prefer other structures. The top and the products were also tried as a triplet and with opposed spins, in r²SCAN+rVV10.", "cells": "The film is modelled by 6 periodic cells, with no surface, which were chosen from 8 for a low energy and a wide gap. First the learned potential PET-MAD-S 1.6 quenched them from the melt at a median of about 60 K/ps, with springs to keep hot anions from pairing. r²SCAN, in an earlier build of our DFT code, then aged each by keeping whichever of over 100 local disturbances lowered it, and r²SCAN+rVV10 relaxed it to zero stress. This record uses 3 of them, with their atoms relaxed again in VASP.", "atoms_in_a_cell": {"Ga": 15, "In": 15, "O": 60, "Zn": 15}, "check_against_measurements": "These reactions missed our check against the literature, which is thin, and covers only H₂O and H₂ at Si–O, Ge–O, Si–Si and Si–N. With zero-point energies, r²SCAN+rVV10's lowest energies of reaction were 0.5 to 1.6 eV under four measured enthalpies, in silica, a sodium silicate and amorphous silicon, with one sign right. That mean error of 1.1 eV, or 530% of their size, misses both our first mark of 35% and the looser 0.3 eV that replaced it. Looking afterwards, we found each measured value between our lowest and typical ones, so these quickly made cells' most strained bonds are probably weaker than those that such measurements see. Only two of three measured orders were right, as H₂ came out harder to free from silicon than from its nitride. Two barriers met their mark of 25% on average, which says little: H₂'s release from silicon was 36% too high, and SiO₂'s typical barrier for H₂O matched a value that a model only extrapolates from the growth of cracks.", "known_errors": "In 14 such reactions of small molecules, all four functionals put the top too low against CCSD(T), by 0.16 to 0.23 eV on average (12 to 18%). So their agreement doesn't bound the error, and a rate may be 10³ to 10⁴ times too high at 25 °C, though tunnelling would raise the true one. Their energies of reaction were 0.03 to 0.05 eV off (4 to 8%). At 26 bonds in films, none of them a sulphide or selenide, our second DFT code agreed in r²SCAN+rVV10 to about 0.01 eV (1 to 2%). So did a 2×2×2 mesh, but for In₂O₃ and silicon's Si–Si, where it was 0.05 to 0.08 eV higher (3 to 13%). The search can miss the molecule's lowest pose near a bond, which leaves a barrier too low. The rest is by the learned potential. In a cell twice as wide, tops moved by 0.05 eV on average (3%) and products by 0.08 eV (13%), mostly down. The choice of random bonds leaves a typical value unsure by about 0.2 eV (11% of a top, and 27% of an energy of reaction), and a lowest value depends on these cells' few most strained bonds. The search is less sure in a film with a metal. In three of six such cases, twice the effort found a top or products 0.3 to 0.4 eV lower (about half the lowest values' mean size). It moved medians by up to 0.4 eV (45% of their mean size) for H₂O, and by up to 1.9 eV (160%) for HBr in Al₂O₃, so a large molecule's typical values in a dense film mean little.", "definitions": "The molecule H–Y splits across one of the film's bonds M–X, to give M–Y and X–H. Here M is Ga, X is O, and Y is the molecule's Cl. At a metal, Y usually ends among several cations, of which M is only one and needn't be the nearest, so a film's different bonds can give much the same products. Energies over the free gas include the strain of making room in a cell of fixed volume, which a surface would spare, and which can outweigh the bonds' own energies in a dense film or for a large molecule. The molecule reacts alone, inside the film. A second molecule, a surface, a charge or a radical can lower the barrier greatly. Other reactions, as where H goes to an atom that isn't bonded to M, weren't searched, and may be easier or end lower. These products too may lie lower once they have moved further apart. The top is the path's highest saddle, and the barrier counts from the lowest minimum found before it, which is usually the intact molecule near the bond or bound to M. Its way through the film to that minimum isn't included, and may be the slower step. The potential also proposed other forms of the molecule and of the products near the path's two ends, and the ways between those and the path weren't followed. The energy of reaction is that of the products' lowest form found. Where the film relaxed lower once the gas was taken away, energies count from that. Rates are for one bond, by harmonic transition-state theory, with no tunnelling or back reaction. Only the molecule, M, X and X's own H vibrate, none more softly than 60 cm⁻¹. A prefactor goes with the barrier as given, and so holds the zero-point term. The rate at 1 bar is the rate once there times the chance that a molecule is there, in equilibrium with an ideal gas, and free energies have each gas at 1 bar. The film needn't last at these temperatures.", "search": "The cells have 200 such bonds. The potential searched 24 at random, and 24 more whose tops or products were their cell's lowest in a quicker look at the rest. At the random ones it found the molecule falling apart once it was put there at 12, products that didn't last at 9 and the molecule splitting at another bond first at 3. Those counts aren't DFT's.", "summary_eV": {"the lowest top over the free gas": {"note": "Of the 5 bonds studied, the molecule falls apart with no barrier once it's put there at 5. The lowest start with no barrier lies about 0.6 eV over the free gas, in r²SCAN+rVV10."}, "the barrier at the bond with the lowest top": {"note": "Of the 5 bonds studied, the molecule falls apart with no barrier once it's put there at 5."}, "the lowest energy of reaction": {"r²SCAN+rVV10": -1.11, "r²SCAN": -0.63, "rev-vdW-DF2": -1.19, "PBE0-D3(BJ)": -0.65, "note": "With the gas taken from the path's start, the film relaxes to a form 0.46 eV over its first, so energies over the bare film may be too high by as much."}, "a typical top over the free gas": {"note": "Of the 3 typical bonds studied, the molecule falls apart with no barrier once it's put there at 3."}, "a typical barrier": {"note": "None is given at a metal, where it would mostly measure dragging a bound molecule from another cation to a crowded bond."}, "a typical energy of reaction": {"r²SCAN+rVV10": 1.14, "r²SCAN": 1.55, "rev-vdW-DF2": 1.51, "PBE0-D3(BJ)": 1.19, "note": "It's over 3 bonds. The potential found a path of this reaction's own at only 12 of 24 random bonds. M and X stay bonded at 3 of them. A doubt at one of them: With the gas taken from the path's start, the film relaxes to a form 0.72 eV over its first, so energies over the bare film may be too high by as much. A doubt at one of them: With the gas taken from the path's start, the film relaxes to a form 0.11 eV over its first, so energies over the bare film may be too high by as much."}}, "methods_agree_on": {"the sign of the lowest energy of reaction": true, "the sign of a typical energy of reaction": true, "the order of their energies of reaction": false}, "bonds": [{"cell": 1, "atoms_M_and_X": [7, 75], "chosen_for": "a low top and low products", "outcome": "Once put beside the bond, the molecule falls apart with no barrier. It was let go from a structure that the potential had relaxed with the molecule held together, which is no minimum, and which r²SCAN+rVV10 at 400 eV puts about 1.2 eV over the free gas. The products' lowest form is 0.21 eV under the path's own end. M and X are still bonded at the path's end, so any barrier to their parting isn't included.", "over_the_free_gas_and_the_bare_film_eV": {"products": {"r²SCAN+rVV10": -1.11, "r²SCAN": -0.63, "rev-vdW-DF2": -1.19, "PBE0-D3(BJ)": -0.65}}, "r²SCAN+rVV10": {"zero-point_energies_to_add_eV": {"products": 0.15}, "bare_film": {"M's_neighbours_Å": "O 1.87, O 1.91, O 1.92, O 1.98, O 1.98", "X's_neighbours_Å": "Ga 1.90, Ga 1.91, Ga 1.92", "angles_at_X_from_M_degrees": [125, 131], "distances_Å": {"M–X": 1.91}, "Bader_charges": {"M": 1.95, "X": -1.31}, "gap_at_Γ_eV": {"r²SCAN+rVV10": 1.49, "PBE0-D3(BJ)": 3.42}}, "products": {"distances_Å": {"M–X": 3.09, "M–Y": 2.59, "Y–H": 3.41, "X–H": 0.99}, "Bader_charges": {"M": 1.89, "X": -1.3, "Y": -0.7, "H": 0.62}, "Y's_neighbours_Å": "Ga 2.59, In 2.64", "other_bonds_changed": {"made": {"Ga–O": 6, "In–O": 2, "In–O(X)": 1, "In–Cl(Y)": 1, "O–Zn": 1}, "parted": {"Ga–O(X)": 1, "In–O": 2, "O–Zn": 4}}, "gap_at_Γ_eV": {"r²SCAN+rVV10": 1.47, "PBE0-D3(BJ)": 3.38}}, "atoms_about_M_in_the_products_Å": "Ga(M) 0.00 0.00 0.00; O 0.34 1.18 -1.44; O -0.96 -1.63 0.14; O -1.52 0.99 0.56; O 1.65 -0.95 -0.10; Cl(Y) 1.49 1.13 1.80; In 0.82 -2.81 0.37; O(X) -0.74 -0.73 2.92; In -2.60 -0.73 1.64; H(H) -0.27 -1.60 2.86; Ga 0.16 0.37 4.24; O 0.75 -3.14 2.93; O -1.30 1.92 3.76; O 1.56 -0.80 4.73; O 1.23 1.97 4.58; In 3.23 2.54 3.18; O -3.41 -1.64 3.69; Zn -0.42 -3.62 4.38; O -1.15 0.07 5.65", "rates": {"25 °C": {"free_energy_of_reaction_eV": -0.54}, "400 °C": {"free_energy_of_reaction_eV": 0.02}, "900 °C": {"free_energy_of_reaction_eV": 0.75}}}, "doubts": ["Some of these results are doubtful; see the notes after them."], "notes_on_the_results": {"doubts": ["With the gas taken from the path's start, the film relaxes to a form 0.46 eV over its first, so energies over the bare film may be too high by as much."]}}, {"cell": 1, "atoms_M_and_X": [14, 67], "chosen_for": "being typical", "no_result": "r²SCAN+rVV10 gave no result here. The products fell back."}, {"cell": 2, "atoms_M_and_X": [3, 47], "chosen_for": "being typical", "outcome": "Once put beside the bond, the molecule falls apart with no barrier. It was let go from a structure that the potential had relaxed with the molecule held together, which is no minimum, and which r²SCAN+rVV10 at 400 eV puts about 3.2 eV over the free gas. The products' lowest form is 0.17 eV under the path's own end. M and X stay bonded in the products.", "over_the_free_gas_and_the_bare_film_eV": {"products": {"r²SCAN+rVV10": 1.49, "r²SCAN": 1.91, "rev-vdW-DF2": 1.75, "PBE0-D3(BJ)": 1.6}}, "r²SCAN+rVV10": {"zero-point_energies_to_add_eV": {"products": 0.17}, "bare_film": {"M's_neighbours_Å": "O 1.83, O 1.87, O 1.89, O 1.96, O 2.22", "X's_neighbours_Å": "Ga 1.87, Zn 1.99, Zn 2.11, In 2.16", "angles_at_X_from_M_degrees": [103, 106, 131], "distances_Å": {"M–X": 1.87}, "Bader_charges": {"M": 1.92, "X": -1.3}, "gap_at_Γ_eV": {"r²SCAN+rVV10": 1.32, "PBE0-D3(BJ)": 3.24}}, "products": {"distances_Å": {"M–X": 2.01, "M–Y": 2.27, "Y–H": 3.71, "X–H": 1.0}, "Bader_charges": {"M": 1.88, "X": -1.31, "Y": -0.67, "H": 0.63}, "Y's_neighbours_Å": "Ga 2.27, Ga 2.52, Zn 2.67, In 3.00", "other_bonds_changed": {"made": {"Ga–O": 1, "Ga–Cl(Y)": 1, "In–O": 1, "O–Zn": 1}, "parted": {"Ga(M)–O": 1, "Ga–O": 1, "In–O": 2, "O(X)–Zn": 1}}, "gap_at_Γ_eV": {"r²SCAN+rVV10": 1.12, "PBE0-D3(BJ)": 3.03}}, "atoms_about_M_in_the_products_Å": "Ga(M) 0.00 0.00 0.00; O 0.22 0.90 -1.57; O 1.58 -0.90 0.42; O 0.27 1.42 1.32; O(X) -1.95 0.30 0.36; Cl(Y) -0.80 -2.12 -0.15; H(H) -2.20 1.27 0.39; In -1.57 0.84 2.55; Zn -1.32 1.96 -2.22; Ga -0.41 3.15 0.82; Zn -3.53 -0.31 -0.85; O -2.17 2.57 1.52; O -1.11 3.43 -0.90; O -2.89 0.74 -2.38; O -1.20 -2.41 -3.03; O -3.64 -2.29 -0.87; Ga -2.30 -3.29 -1.80; Zn -0.71 -4.33 1.34; O -4.94 0.59 0.02; O -1.67 -4.66 -0.68", "rates": {"25 °C": {"free_energy_of_reaction_eV": 2.11}, "400 °C": {"free_energy_of_reaction_eV": 2.72}, "900 °C": {"free_energy_of_reaction_eV": 3.51}}}}, {"cell": 2, "atoms_M_and_X": [15, 67], "chosen_for": "being typical", "outcome": "Once put beside the bond, the molecule falls apart with no barrier. It was let go from a structure that the potential had relaxed with the molecule held together, which is no minimum, and which r²SCAN+rVV10 at 400 eV puts about 3.0 eV over the free gas. M and X stay bonded in the products.", "over_the_free_gas_and_the_bare_film_eV": {"products": {"r²SCAN+rVV10": 0.95, "r²SCAN": 1.36, "rev-vdW-DF2": 1.34, "PBE0-D3(BJ)": 1.05}}, "r²SCAN+rVV10": {"zero-point_energies_to_add_eV": {"products": 0.18}, "bare_film": {"M's_neighbours_Å": "O 1.85, O 1.91, O 1.92, O 1.98, O 2.04", "X's_neighbours_Å": "Ga 1.92, Zn 1.94, Zn 2.03, In 2.07", "angles_at_X_from_M_degrees": [102, 105, 109], "distances_Å": {"M–X": 1.92}, "Bader_charges": {"M": 1.93, "X": -1.27}, "gap_at_Γ_eV": {"r²SCAN+rVV10": 1.32, "PBE0-D3(BJ)": 3.24}}, "products": {"distances_Å": {"M–X": 2.06, "M–Y": 2.24, "Y–H": 2.33, "X–H": 0.99}, "Bader_charges": {"M": 1.89, "X": -1.3, "Y": -0.62, "H": 0.64}, "Y's_neighbours_Å": "Ga 2.24, Zn 2.51, In 2.77, In 2.77", "other_bonds_changed": {"made": {"Ga–O": 1, "In–O": 7, "In–Cl(Y)": 2, "O–Zn": 1, "Zn–Cl(Y)": 1}, "parted": {"Ga–O": 2, "Ga(M)–O": 1, "In–O": 4, "In–O(X)": 1, "O–Zn": 2}}, "gap_at_Γ_eV": {"r²SCAN+rVV10": 1.32, "PBE0-D3(BJ)": 3.21}}, "atoms_about_M_in_the_products_Å": "Ga(M) 0.00 0.00 0.00; O 0.52 1.75 0.11; O -0.95 -0.78 -1.48; O -1.66 -0.20 1.03; O(X) 1.56 -0.56 -1.21; Cl(Y) 0.95 -1.71 1.07; H(H) 2.15 -1.29 -0.88; Zn 0.46 -1.86 -2.39; Zn -0.94 -1.28 2.67; O 0.36 0.11 3.10; Zn 2.71 0.92 -1.53; O -1.55 -3.06 2.03; In -0.11 -4.09 0.13; In 2.25 -0.86 3.36; O 2.26 1.10 -3.39; O 3.15 -2.79 -0.82; O 0.84 -3.80 -1.82; O 4.32 0.11 -0.57; O 2.22 -2.06 -3.40; O 1.61 -4.24 1.25; O 0.92 -2.52 3.93; In 4.72 -1.96 0.17; Ga 2.98 -3.67 -2.50", "rates": {"25 °C": {"free_energy_of_reaction_eV": 1.58}, "400 °C": {"free_energy_of_reaction_eV": 2.19}, "900 °C": {"free_energy_of_reaction_eV": 2.99}}}, "doubts": ["Some of these results are doubtful; see the notes after them."], "notes_on_the_results": {"doubts": ["With the gas taken from the path's start, the film relaxes to a form 0.72 eV over its first, so energies over the bare film may be too high by as much."]}}, {"cell": 3, "atoms_M_and_X": [8, 65], "chosen_for": "a low top", "no_result": "r²SCAN+rVV10 gave no result here. The products fell back."}, {"cell": 3, "atoms_M_and_X": [8, 84], "chosen_for": "a low top", "outcome": "Once put beside the bond, the molecule falls apart with no barrier. It was let go from a structure that the potential had relaxed with the molecule held together, which is no minimum, and which r²SCAN+rVV10 at 400 eV puts about 0.6 eV over the free gas. The products' lowest form is 0.08 eV under the path's own end. M and X stay bonded in the products.", "over_the_free_gas_and_the_bare_film_eV": {"products": {"r²SCAN+rVV10": -0.53, "r²SCAN": -0.13, "rev-vdW-DF2": -0.13, "PBE0-D3(BJ)": -0.54}}, "r²SCAN+rVV10": {"zero-point_energies_to_add_eV": {"products": 0.12}, "bare_film": {"M's_neighbours_Å": "O 1.87, O 1.91, O 1.91, O 1.98, O 2.00", "X's_neighbours_Å": "Ga 1.84, Ga 1.87, Zn 1.92", "angles_at_X_from_M_degrees": [115, 123], "distances_Å": {"M–X": 1.87}, "Bader_charges": {"M": 1.94, "X": -1.29}, "gap_at_Γ_eV": {"r²SCAN+rVV10": 1.43, "PBE0-D3(BJ)": 3.34}}, "products": {"distances_Å": {"M–X": 1.95, "M–Y": 2.71, "Y–H": 2.88, "X–H": 1.06}, "Bader_charges": {"M": 1.95, "X": -1.32, "Y": -0.67, "H": 0.64}, "Y's_neighbours_Å": "Zn 2.27, Ga 2.71", "other_bonds_changed": {"made": {"Ga–O": 1, "O–Zn": 1, "Zn–Cl(Y)": 1}, "parted": {"O–Zn": 1}}, "gap_at_Γ_eV": {"r²SCAN+rVV10": 1.49, "PBE0-D3(BJ)": 3.39}}, "atoms_about_M_in_the_products_Å": "Ga(M) 0.00 0.00 0.00; O -1.15 -1.33 0.68; O 0.11 1.22 1.49; O(X) 0.29 -0.49 -1.87; O -1.15 1.40 -0.74; O 1.47 -0.94 1.02; H(H) 1.15 -1.11 -1.82; Cl(Y) 2.27 1.30 -0.70; Ga -0.78 2.72 0.84; Ga 2.63 -2.05 0.07; Ga -1.10 -1.10 -2.97; O 2.25 -1.90 -1.75; O -2.63 -1.07 -2.00; Zn 1.90 0.71 -2.86; O -0.50 -2.83 -3.29; Ga 1.25 -3.15 -2.83; O 1.74 -0.41 -4.51", "rates": {"25 °C": {"free_energy_of_reaction_eV": 0.04}, "400 °C": {"free_energy_of_reaction_eV": 0.64}, "900 °C": {"free_energy_of_reaction_eV": 1.43}}}, "doubts": ["Some of these results are doubtful; see the notes after them."], "notes_on_the_results": {"doubts": ["With the gas taken from the path's start, the film relaxes to a form 0.11 eV over its first, so energies over the bare film may be too high by as much."]}}, {"cell": 3, "atoms_M_and_X": [12, 84], "chosen_for": "being typical", "outcome": "Once put beside the bond, the molecule falls apart with no barrier. It was let go from a structure that the potential had relaxed with the molecule held together, which is no minimum, and which r²SCAN+rVV10 at 400 eV puts about 2.7 eV over the free gas. M and X stay bonded in the products.", "over_the_free_gas_and_the_bare_film_eV": {"products": {"r²SCAN+rVV10": 0.99, "r²SCAN": 1.37, "rev-vdW-DF2": 1.43, "PBE0-D3(BJ)": 0.92}}, "r²SCAN+rVV10": {"zero-point_energies_to_add_eV": {"products": 0.17}, "bare_film": {"M's_neighbours_Å": "O 1.82, O 1.84, O 1.84, O 1.88", "X's_neighbours_Å": "Ga 1.84, Ga 1.87, Zn 1.92", "angles_at_X_from_M_degrees": [115, 122], "distances_Å": {"M–X": 1.84}, "Bader_charges": {"M": 1.9, "X": -1.29}, "gap_at_Γ_eV": {"r²SCAN+rVV10": 1.43, "PBE0-D3(BJ)": 3.34}}, "products": {"distances_Å": {"M–X": 1.92, "M–Y": 2.6, "Y–H": 2.68, "X–H": 0.99}, "Bader_charges": {"M": 1.92, "X": -1.31, "Y": -0.67, "H": 0.66}, "Y's_neighbours_Å": "Zn 2.32, Ga 2.60, In 2.60", "other_bonds_changed": {"made": {"Ga–O": 1, "In–Cl(Y)": 1, "Zn–Cl(Y)": 1}, "parted": {"O–Zn": 1}}, "gap_at_Γ_eV": {"r²SCAN+rVV10": 1.46, "PBE0-D3(BJ)": 3.38}}, "atoms_about_M_in_the_products_Å": "Ga(M) 0.00 0.00 0.00; O -1.43 -0.82 0.78; O -0.43 0.93 -1.51; O 0.71 -1.67 -0.38; O(X) 1.41 0.94 0.89; H(H) 1.32 1.90 0.66; Cl(Y) -1.29 1.86 1.28; In 1.28 1.98 -2.25; Zn 3.32 0.86 0.18; Ga 1.19 1.27 2.99; O 1.52 3.30 -0.56; O 3.48 -0.77 1.19; O 1.11 3.05 2.32; O -3.43 2.18 -0.68; In -0.02 4.08 0.81; Zn -2.40 2.45 3.22; Zn -3.03 3.85 0.34; O -2.73 4.15 2.25", "rates": {"25 °C": {"free_energy_of_reaction_eV": 1.61}, "400 °C": {"free_energy_of_reaction_eV": 2.23}, "900 °C": {"free_energy_of_reaction_eV": 3.04}}}, "doubts": ["Some of these results are doubtful; see the notes after them."], "notes_on_the_results": {"doubts": ["With the gas taken from the path's start, the film relaxes to a form 0.11 eV over its first, so energies over the bare film may be too high by as much."]}}], "run_times": ["r²SCAN+rVV10 relaxation of the film alone, in VASP, 3 runs (105 atoms): 842 to 3,823 s each on 16 vCPUs (AMD EPYC).", "a search for the reaction's paths with the learned potential PET-MAD and D3(BJ), 3 runs (107 atoms): 5,014 to 6,801 s each on 8 vCPUs (AMD EPYC).", "r²SCAN+rVV10 search for the saddle and its two sides, in VASP, with the learned potential PET-MAD choosing the steps, 7 runs (107 atoms): 1,469 to 9,807 s each on 16 vCPUs (AMD EPYC, Intel Xeon).", "r²SCAN+rVV10 relaxation of the products, in VASP, with the learned potential PET-MAD choosing the steps, 7 runs (107 atoms): 582 to 1,963 s each on 16 vCPUs (AMD EPYC, Intel Xeon).", "single points in r²SCAN+rVV10, then rev-vdW-DF2, then r²SCAN, then PBE0-D3(BJ), in VASP, 9 runs (2 to 107 atoms): 176 to 13,784 s each on 16 vCPUs (AMD EPYC, Intel Xeon).", "r²SCAN+rVV10 vibrations of the reacting atoms, by finite differences, in VASP, 10 runs (105 to 107 atoms): 1,679 to 4,891 s each on 16 vCPUs (AMD EPYC, Intel Xeon).", "r²SCAN+rVV10 single points with no spin, opposed spins and as a triplet, in VASP, 5 runs (107 atoms): 1,892 to 8,873 s each on 16 vCPUs (AMD EPYC, Intel Xeon).", "r²SCAN+rVV10 relaxation of the film once the gas is taken out, in VASP, with the learned potential PET-MAD choosing the steps, 5 runs (105 atoms): 1,307 to 5,081 s each on 16 vCPUs (AMD EPYC, Intel Xeon).", "r²SCAN+rVV10 relaxation and vibrations of the free gas, in VASP (2 atoms): 303 s on 16 vCPUs (Intel Xeon)."]}